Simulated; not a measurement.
{"material": "amorphous La₆₀Ti₂₅Zr₁₀Si₅ oxide", "nominal_atomic_percent": {"La": 22.22, "O": 62.96, "Si": 1.85, "Ti": 9.26, "Zr": 3.7}, "how_its_cells_were_made": "The learned potential PET-MAD-S 1.6 cooled 6 melts of about 99 atoms (starting temperature 3900 to 4400 K) at 85 to 96 K/ps, with its pressure corrected to DFT's, to 45% of their starting temperature, and then to 300 K in a few ps. VASP, in r²SCAN+rVV10 without spin, then relaxed each glass's atoms and volume at 0 K. Springs kept the hot anions from pairing. So fast a quench leaves more disorder than a real glass has, and the composition may really crystallise or unmix.", "cells": 6, "density": {"method": "The volume that VASP's r²SCAN+rVV10 gave after the learned potential's quench.", "known_error": "It was 4% from the measured density (root mean square) in 45 oxide glasses and dense films.", "g_per_cm3": 5.59}, "thermal_conductivity": {"method": "Calculated by the harmonic theory of Allen and Feldman, in r²SCAN+rVV10 without spin, by our plane-wave PAW DFT code. That relaxed each cell's atoms again at its volume, to 0.003 eV/Å, and found its force constants by perturbation theory, at 500 eV and Γ. They were interpolated to 4×4×4 wavevectors, with the long-ranged forces of the Born charges. A mode's diffusivity sums its couplings to the others by the heat flux, and we gave that sum's delta function a Gaussian's standard deviation of 0.96 to 0.99 meV, which is four spacings of the lower half of the modes. The modes have Bose–Einstein statistics, and the structure is frozen at every temperature. Anharmonicity, the long free paths of sound waves, any electrons' heat and a film's interfaces are left out.", "known_error": "It usually reads low, and it failed its check on films. For about 55 bulk oxide glasses at room temperature, it gave a median 0.8 of the measured value, and 0.65 to 1.1 for eight in ten. About a quarter of those were measured as diffusivities, which we multiplied by our own heat capacities. For 19 oxide and nitride films the median was 0.8 too, but that range was 0.5 to 1.6, and it predicted the changes between one laboratory's films no better than assuming none. In–Zn and In–Ga–Zn oxides read 0.45 to 0.75, and no oxide of Hf or Zr could be checked. Other temperatures are nearly unchecked, and the cold values can be much lower still, as Si₃N₄'s was at 100 K.", "numerical_tests": "In tests on three to fourteen oxide cells each, other k-points, a higher cutoff or HSE06 moved the value at 300 K by under 2%. Twice the atoms moved Al₂O₃'s by 2%, and SiO₂'s by −1 ± 8%. VASP's force constants, with our own sum, agreed within 3% in two cells.", "cautions": ["Some of these results are doubtful; see the notes after them."], "at_300_k_w_per_m_k": 0.764, "its_standard_error_over_the_cells": 0.007, "by_cell_at_300_k_w_per_m_k": {"1": 0.756, "2": 0.77, "3": 0.787, "4": 0.775, "5": 0.743, "6": 0.754}, "thermal_diffusivity_at_300_k_mm2_per_s": 0.341, "by_temperature_w_per_m_k": {"100 K": 0.41, "150 K": 0.55, "200 K": 0.649, "250 K": 0.717, "300 K": 0.764, "400 K": 0.822, "500 K": 0.853, "600 K": 0.872}, "notes_on_the_results": {"cautions": ["In cells 2 and 6, some interpolated modes away from Γ are imaginary, and are left out."]}}, "minimum_thermal_conductivity": {"method": "Cahill and Pohl's formula, for comparison, with the speeds of sound from Voigt's averages of VASP's r²SCAN+rVV10 elastic constants. For those a learned potential proposed how the ions follow a strain.", "known_error": "For about 75 oxides and nitrides, the value at 300 K was a median 1.0 times the measured one, and 0.7 to 1.6 for eight in ten. Such cells' Young's moduli average about a fifth under the measured ones, so the speeds are probably a tenth low.", "longitudinal_and_transverse_speeds_km_per_s": [4.93, 2.42], "at_300_k_w_per_m_k": 0.82, "at_high_temperature_w_per_m_k": 0.91}, "thermodynamics": {"method": "Our harmonic sums over the same r²SCAN+rVV10 modes of our DFT code, at constant volume.", "known_error": "They weren't checked against measurements. They leave out anharmonicity, expansion, the glass transition and the configurational entropy.", "heat_capacity_j_per_g_k": {"100 K": 0.185, "150 K": 0.268, "200 K": 0.328, "250 K": 0.371, "300 K": 0.401, "400 K": 0.439, "500 K": 0.46, "600 K": 0.473}, "vibrational_entropy_at_300_k_j_per_k_and_mole_of_atoms": 22.6, "zero_point_energy_mev_per_atom": 61.1}, "vibrations": {"method": "Our sums over the same harmonic r²SCAN+rVV10 modes and Allen–Feldman diffusivities of our DFT code, with the cells pooled. A participation ratio is 1 where all atoms share a mode's energy equally.", "known_error": "They weren't checked against measurements. In four cells of various glasses, VASP's wavenumbers agreed within about 5 cm⁻¹ (root mean square). So small a cell describes the lowest band poorly, and overstates a localised mode's participation ratio.", "columns": ["per cent of the modes", "their mean diffusivity in mm²/s", "per cent of the conductivity at 300 K", "their mean participation ratio at Γ", "per cent of the infrared intensity at Γ, by the Born charges of every cell"], "by_wavenumber_per_cm": {"0 to 100": [12.1, 0.551, 24.5, 0.23, 1.7], "100 to 200": [20.8, 0.36, 26.6, 0.35, 12.0], "200 to 300": [18.4, 0.262, 15.9, 0.4, 18.7], "300 to 400": [16.5, 0.287, 13.9, 0.36, 22.4], "400 to 500": [12.2, 0.307, 9.6, 0.33, 15.7], "500 to 600": [7.9, 0.323, 5.5, 0.28, 11.0], "600 to 700": [4.8, 0.319, 2.7, 0.21, 9.2], "700 to 800": [4.4, 0.184, 1.1, 0.13, 5.1], "800 to 900": [1.7, 0.05, 0.1, 0.04, 2.0], "900 to 1000": [1.0, 0.053, 0.0, 0.03, 2.1], "1000 to 1100": [0.1, 0.011, 0.0, 0.03, 0.1]}}, "dielectric_response": {"method": "Perturbation theory in r²SCAN+rVV10 by our DFT code, on a shifted 2×2×2 mesh, with the ions' part from the harmonic modes at Γ. One soft mode can dominate that part in a cell, so these are medians over every cell.", "known_error": "These weren't themselves checked against measurements. In 356 oxide cells both constants were a median 2% above those of a method in VASP, whose static constant erred by about 25% against measured oxides. That one was 1.6 to 1.8 times too high for five of nine films with much La or Zr, and only 0.4 to 0.6 of the four highest measured constants, those of Nb₂O₅, SrTa₂O₆, LaLuO₃ and a bismuth borate.", "electronic_dielectric_constant": 4.37, "static_dielectric_constant": 23.8, "mean_born_charges_e": {"La": 4.21, "O": -2.52, "Si": 3.26, "Ti": 4.45, "Zr": 4.93}}, "run_times": ["r²SCAN+rVV10 relaxation, perturbation theory with a field and Allen–Feldman sums in our DFT code, 6 runs (97 to 100 atoms): 607 to 742 s each on 16 vCPUs (AMD EPYC)."]}